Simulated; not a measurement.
{"property": "formation energy and charge levels of a defect in a 2D semiconductor or insulator", "host": "monolayer MoSSe (Janus 2H)", "formula": "MoSSe", "defect": "Ti on a site of Mo", "symbol": "Ti_Mo", "series": ["Atoms on a site of Mo, in monolayer MoSSe, with what is put in changing", "Monolayers with Ti on the site of a cation, with the host changing"], "method": "Plane-wave PAW DFT in our DFT code, on a free-standing monolayer that repeats only in its plane, with no symmetry and no vibrations. r²SCAN+rVV10 made 62 rough relaxations in a cell of 48 sites at one k-point, from different sites, remade bonds, random moves and net spins, and from the lowest neutral shapes among 120 relaxations in the learned potential PET-MAD and in another. r²SCAN+rVV10 relaxed the lowest few at each charge in the main cell of 108 sites at Γ, and HSE06, which has no dispersion here, relaxed the lowest few of those, and each charge's shape at the next. r²SCAN+rVV10 also tried HSE06's lowest. rev-vdW-DF2 relaxed only r²SCAN+rVV10's lowest, or failing that HSE06's. Each of these three functionals has its own lattice, which is held. Forces were brought under 0.025 eV/Å. The charges from −2 to +2 were tried. The screened hybrid is a single point on HSE06's structure. It is r²SCAN with a share of exact exchange that follows the sheet's calculated screening, from 6% at short range to 100% at long range. Spin–orbit coupling is only in the values that name it, which are single points with any moment along the normal. Each listed charge's lowest state in the main cell was tested by our DFT code's search for lower electronic states. A charged cell is corrected to a lone defect by our own form of the dielectric-slab correction (after Komsa and others, Phys. Rev. X 4, 031044), with r²SCAN+rVV10's static polarisabilities and the far atoms' potentials.", "lab_check_and_known_error": "This kind missed its lab check for levels, sites and ionisation energies, and passed it for the type of doping. The levels were measured by tunnelling in Mo and W dichalcogenides on substrates, while these sheets are free, and are themselves uncertain by 0.1 to 0.35 eV. With spin–orbit shifts added, HSE06's one-electron levels missed 21 measured depths by 0.30 eV on average (14% of the gap, against a mark of 10%), mostly by being shallower, and ordered 87% of clearly different pairs rightly. Its charge transition levels missed 12 by 0.29 eV (15%), the screened hybrid's by 0.27 (14%), and both ordered only 55% rightly. HSE06 had the measured type of doping in 24 of 26 cases, and the site, shape or spin in 10 of 14, some of them measured on thicker crystals, and two hosts' ionisation energies missed by 3% on average. Before doubtful measurements were set aside those were 25 of 29, 10 of 15 and, for three hosts, 6%. No formation energy was checked against a measurement. In r²SCAN+rVV10, and mostly in Mo and W dichalcogenides, a cell about twice as large moved formation energies and levels by 0.02 eV on average (under 1% of the mean energy or gap), though a shallow carrier's can move by 0.2. In that functional VASP repeated 49 formation energies to 0.02 eV on average (0.7% of their mean size), and 99 levels to under 0.01 eV (0.3% of the gap). In 59 cases from across this kind, a search with three times the starts found an HSE06 state that was over 0.1 eV lower (4% of a typical gap) at 10 of 195 charges, by up to 0.85 eV, though at none in a Mo or W dichalcogenide.", "definitions": "A defect counts as named while its guests stay near their sites and no other atom leaves its own by most of a bond. Other defects of the same atoms, such as swaps, weren't searched in full. Charge transition levels are thermodynamic, between the lowest shapes and spins found at each charge, and include the weakly screened energy of charging a sheet in vacuum. Of the band gaps, only the screened hybrid's and G₀W₀'s have that energy too, so a level just beyond another method's edge (a negative depth) can be inside a free sheet's gap. The screened hybrid's depths can be a few tenths of an eV too large, as its gap is mostly wider than G₀W₀'s and lacks spin–orbit coupling. A substrate or a dielectric would narrow the gap, and make donors and acceptors shallower. A carrier spreads over the cell if its mean weight on the outer half of the atoms is over 60% of that on all. A charge that is only such a carrier isn't counted, and a method that doesn't hold a charge has no value for its levels. A defect that is positive at mid-gap acts as a donor, and one that is negative as an acceptor, while a neutral one may still be a deep trap. There two charges are given where a level lies within 0.1 eV, and a neutral defect's spread carrier counts as given up. The screening length is 2π times the in-plane polarisability. One-electron levels are Kohn–Sham eigenvalues above that method's valence band, aligned by the far atoms with no charge correction. They're among the ten bands on either side of the last filled one, less those that spread over the cell. Without spin or spin–orbit coupling each holds two electrons. HSE06's solid reservoirs have r²SCAN+rVV10's cells, which are scaled to its own minimum unless they hold layers, chains or molecules. In a limit that is rich in one of the host's elements, the monolayer sets the other's, and no further compound is considered. A method in which the monolayer is unstable against its elements has no such limits. Heights count from the bent sheet, and nearest atoms are in Å from the defect's middle, with z along the normal. Moments are Hirshfeld's. A small v is a vacancy.", "notes": ["Ti_Mo(+1) has another spin within 0.05 eV in HSE06, so its spin is undecided.", "Ti_Mo(+1) has opposed moments in HSE06, which favours them, so it may be a broken-symmetry stand-in for the true spin state. Its largest moment is 0.4 μB there, and 0.3 in r²SCAN+rVV10.", "Ti_Mo(0) has another spin within 0.05 eV in HSE06, so its spin is undecided.", "Ti_Mo(0) has opposed moments in HSE06, which favours them, so it may be a broken-symmetry stand-in for the true spin state. Its largest moment is 0.4 μB there, and 0.3 in r²SCAN+rVV10.", "In HSE06 the level to the charge +2 lies well inside the valence band, and isn't listed.", "In HSE06 the charge +1 is stable over less than 0.15 eV, which is within the method's error."], "host_values": {"vacuum": "Energies count from the mean of the two faces' vacuum levels. In HSE06 that of the S face, at positive z, lies 0.78 eV above the Se face's.", "lattice_constants_Å": {"HSE06": [3.215], "r²SCAN+rVV10": [3.237], "rev-vdW-DF2": [3.236]}, "bonds_in_HSE06_Å": {"Mo–S": [2.4], "Mo–Se": [2.5]}, "band_gap_eV": {"HSE06": 2.1, "screened hybrid": 2.59, "r²SCAN+rVV10": 1.67, "rev-vdW-DF2": 1.61, "r²SCAN+rVV10 with spin–orbit coupling": 1.6, "G₀W₀ from r²SCAN, on HSE06's structure": 2.33}, "valence_band_from_the_vacuum_eV": {"HSE06": -6.07, "screened hybrid": -6.33, "r²SCAN+rVV10": -5.88, "rev-vdW-DF2": -5.86, "r²SCAN+rVV10 with spin–orbit coupling": -5.82}, "static_screening_length_in_r²SCAN+rVV10_Å": 46.3, "formation_energy_eV_per_formula_unit": {"HSE06": -2.58, "r²SCAN+rVV10": -2.38, "rev-vdW-DF2": -2.23}}, "formation_energy_when_neutral_eV": {"from hcp Ti and bcc Mo": {"HSE06": -0.22, "r²SCAN+rVV10": -0.39, "rev-vdW-DF2": -0.21}}, "charge_with_the_Fermi_level_at_mid_gap": {"HSE06": "-1", "screened hybrid": "-1", "r²SCAN+rVV10": "-1", "rev-vdW-DF2": "-1"}, "charges_stable_within_the_gap": {"HSE06": [1, 0, -1, -2], "screened hybrid": [1, 0, -1, -2]}, "charge_transition_levels": [{"transition": "(+1/0)", "from_the_vacuum_eV": {"HSE06": -6.04, "screened hybrid": -6.04, "r²SCAN+rVV10": -6.03, "rev-vdW-DF2": -6.06, "r²SCAN+rVV10 with spin–orbit coupling": -6.01}, "above_the_valence_band_eV": {"HSE06": 0.03, "screened hybrid": 0.3, "r²SCAN+rVV10": -0.15, "rev-vdW-DF2": -0.2, "r²SCAN+rVV10 with spin–orbit coupling": -0.19}, "below_the_conduction_band_eV": {"HSE06": 2.07, "screened hybrid": 2.3, "r²SCAN+rVV10": 1.81, "rev-vdW-DF2": 1.82, "r²SCAN+rVV10 with spin–orbit coupling": 1.79}}, {"transition": "(0/-1)", "from_the_vacuum_eV": {"HSE06": -5.17, "screened hybrid": -5.18, "r²SCAN+rVV10": -5.18, "rev-vdW-DF2": -5.22, "r²SCAN+rVV10 with spin–orbit coupling": -5.17}, "above_the_valence_band_eV": {"HSE06": 0.89, "screened hybrid": 1.16, "r²SCAN+rVV10": 0.7, "rev-vdW-DF2": 0.64, "r²SCAN+rVV10 with spin–orbit coupling": 0.64}, "below_the_conduction_band_eV": {"HSE06": 1.21, "screened hybrid": 1.44, "r²SCAN+rVV10": 0.97, "rev-vdW-DF2": 0.97, "r²SCAN+rVV10 with spin–orbit coupling": 0.95}}, {"transition": "(-1/-2)", "from_the_vacuum_eV": {"HSE06": -4.29, "screened hybrid": -4.29, "r²SCAN+rVV10": -4.26, "rev-vdW-DF2": -4.3, "r²SCAN+rVV10 with spin–orbit coupling": -4.25}, "above_the_valence_band_eV": {"HSE06": 1.78, "screened hybrid": 2.05, "r²SCAN+rVV10": 1.62, "rev-vdW-DF2": 1.56, "r²SCAN+rVV10 with spin–orbit coupling": 1.56}, "below_the_conduction_band_eV": {"HSE06": 0.33, "screened hybrid": 0.55, "r²SCAN+rVV10": 0.05, "rev-vdW-DF2": 0.05, "r²SCAN+rVV10 with spin–orbit coupling": 0.04}}], "agreement_of_the_methods": "HSE06, r²SCAN+rVV10 and rev-vdW-DF2 agree on the sign of the formation energy from the elements, and span 0.18 eV, or 46% of the largest. HSE06, screened hybrid, r²SCAN+rVV10 and rev-vdW-DF2 agree on its charge at mid-gap. From the vacuum, the 4 functionals' (+1/0) levels span 0.03 eV, or 1% of HSE06's gap. From the vacuum, the 4 functionals' (0/-1) levels span 0.05 eV, or 2% of HSE06's gap. From the vacuum, the 4 functionals' (-1/-2) levels span 0.04 eV, or 2% of HSE06's gap.", "states": [{"charge": 1, "method": "HSE06", "net_spin_μB": 1, "structure": "One Ti lies 0.09 Å along the normal from a site of Mo, with 3 S at 2.39 Å, 3 Se at 2.55 Å and 6 Mo at 3.29 Å.", "largest_moments_μB": ["Mo 0.37", "Mo 0.37", "Mo -0.34", "Mo -0.34", "Mo 0.33", "Mo 0.33", "Ti 0.14"], "Bader_charges_e": ["Ti +1.69"], "one_electron_levels_in_the_gap_eV": {"HSE06": ["0.69: up, empty, 55% on Mo, 21% on S, 13% on Ti, 12% on Se", "1.86: up, empty, 75% on Mo, 13% on Se, 12% on S", "0.61: down, empty, 60% on Mo, 16% on S, 13% on Se, 11% on Ti", "0.82: down, empty, 53% on Mo, 22% on S, 14% on Ti, 11% on Se", "2.01: down, empty, 77% on Mo, 11% on S, 11% on Se"], "r²SCAN+rVV10 with spin–orbit coupling": ["0.18: empty", "0.24: empty", "0.34: empty", "1.46: empty"]}, "charge_correction_eV": 0.72, "nearest_atoms": ["Ti 0.00 0.00 0.22", "S 1.66 -0.96 1.64", "S 0.00 1.92 1.64", "S -1.67 -0.96 1.64", "Se 0.00 1.88 -1.51", "Se -1.63 -0.93 -1.51", "Se 1.62 -0.94 -1.51", "Mo -1.63 2.86 0.14", "Mo -3.29 -0.02 0.14", "Mo 1.61 2.86 0.14", "Mo -1.67 -2.83 0.14", "Mo 1.66 -2.84 0.14", "Mo 3.29 -0.02 0.14"], "next_states_found": [{"higher_by_eV": {"HSE06": 0.0}, "net_spin_μB": 3, "structure": "One Ti lies 0.08 Å along the normal from a site of Mo, with 3 S at 2.39 Å, 3 Se at 2.55 Å and 6 Mo at 3.29 Å."}]}, {"charge": 0, "method": "HSE06", "net_spin_μB": 0, "structure": "One Ti lies 0.07 Å along the normal from a site of Mo, with 3 S at 2.39 (×2) and 2.41 Å, 3 Se at 2.53 (×2) and 2.56 Å and 6 Mo at 3.21 (×2), 3.28 (×2) and 3.32 (×2) Å.", "largest_moments_μB": ["Mo 0.39", "Mo -0.39", "Mo -0.29", "Mo 0.29", "Mo 0.08", "Mo -0.08"], "Bader_charges_e": ["Ti +1.68"], "one_electron_levels_in_the_gap_eV": {"HSE06": ["0.11: up, filled, 64% on Mo, 15% on S, 13% on Se, 8% on Ti", "0.86: up, empty, 54% on Mo, 21% on S, 13% on Ti, 12% on Se", "0.11: down, filled, 64% on Mo, 15% on S, 13% on Se, 8% on Ti", "0.86: down, empty, 54% on Mo, 21% on S, 13% on Ti, 12% on Se"], "r²SCAN+rVV10 with spin–orbit coupling": ["0.09 (×2): filled", "0.38 (×2): empty"]}, "nearest_atoms": ["Ti 0.00 0.00 0.18", "S 1.63 -0.98 1.63", "S -0.04 1.90 1.62", "S -1.68 -0.97 1.62", "Se -1.66 -0.96 -1.52", "Se -0.04 1.85 -1.54", "Se 1.59 -0.96 -1.54", "Mo 1.60 2.79 0.11", "Mo 3.21 -0.01 0.11", "Mo -1.64 2.83 0.12", "Mo 1.63 -2.84 0.12", "Mo -3.32 -0.05 0.13", "Mo -1.70 -2.85 0.13"], "next_states_found": [{"higher_by_eV": {"HSE06": 0.0}, "net_spin_μB": 2, "structure": "One Ti lies 0.06 Å along the normal from a site of Mo, with 3 S at 2.39 (×2) and 2.42 Å, 3 Se at 2.53 (×2) and 2.56 Å and 6 Mo at 3.21 (×2), 3.27 (×2) and 3.32 (×2) Å."}]}, {"charge": -1, "method": "HSE06", "net_spin_μB": 1, "structure": "One Ti lies 0.05 Å sideways from a site of Mo, with 3 S at 2.37 and 2.41 (×2) Å, 3 Se at 2.50 and 2.54 (×2) Å and 6 Mo at 3.20 (×2), 3.25 (×2) and 3.31 (×2) Å.", "largest_moments_μB": ["Mo 0.34", "Mo 0.34", "Ti 0.12", "Mo 0.06", "Mo 0.06"], "Bader_charges_e": ["Ti +1.66"], "one_electron_levels_in_the_gap_eV": {"HSE06": ["0.17: up, filled, 61% on Mo, 16% on S, 16% on Se, 6% on Ti", "0.20: up, filled, 65% on Mo, 15% on Se, 13% on S, 7% on Ti", "0.32: up, filled, 52% on Mo, 23% on S, 13% on Ti, 12% on Se", "0.25: down, filled, 62% on Mo, 15% on Se, 14% on S, 9% on Ti", "0.32: down, filled, 57% on Mo, 18% on S, 14% on Se, 11% on Ti", "1.05: down, empty, 54% on Mo, 21% on S, 13% on Se, 12% on Ti"], "r²SCAN+rVV10 with spin–orbit coupling": ["0.07: filled", "0.19 (×2): filled", "0.26: filled", "0.30: filled", "0.54: empty"]}, "charge_correction_eV": 0.75, "nearest_atoms": ["Ti 0.00 0.00 0.14", "S 1.60 -0.92 1.62", "S -1.69 -0.92 1.60", "S -0.04 1.92 1.60", "Se -0.04 1.90 -1.55", "Se -1.66 -0.91 -1.55", "Se 1.57 -0.91 -1.58", "Mo 1.57 -2.79 0.10", "Mo 3.20 0.03 0.10", "Mo 1.59 2.84 0.10", "Mo -1.66 -2.79 0.10", "Mo -1.64 2.88 0.11", "Mo -3.31 -0.01 0.11"]}, {"charge": -2, "method": "HSE06", "net_spin_μB": 0, "structure": "One Ti lies on a site of Mo, with 3 S at 2.40 Å, 3 Se at 2.52 Å and 6 Mo at 3.25 Å.", "Bader_charges_e": ["Ti +1.65"], "one_electron_levels_in_the_gap_eV": {"HSE06": ["0.40 (×2): filled, 59% on Mo, 17% on Se, 15% on S, 10% on Ti", "0.54: filled, 51% on Mo, 24% on S, 12% on Se, 12% on Ti"], "r²SCAN+rVV10 with spin–orbit coupling": ["0.30 (×2): filled", "0.40 (×2): filled", "0.53 (×2): filled"]}, "charge_correction_eV": 3.0, "nearest_atoms": ["Ti 0.00 0.00 0.10", "S 0.00 1.87 1.60", "S 1.62 -0.94 1.60", "S -1.62 -0.94 1.60", "Se 0.00 1.86 -1.59", "Se 1.61 -0.93 -1.59", "Se -1.61 -0.93 -1.59", "Mo -1.62 2.81 0.09", "Mo 1.62 -2.81 0.09", "Mo 1.62 2.81 0.09", "Mo -3.25 0.00 0.09", "Mo 3.25 0.00 0.09", "Mo -1.62 -2.81 0.09"]}], "run_times": ["r²SCAN+rVV10 single point in our DFT code (48 atoms): 18 s on 4 vCPUs (AMD EPYC).", "r²SCAN+rVV10 rough relaxations of the search, up to eight in turn, in our DFT code, 15 runs (48 atoms): 45 to 1,365 s each on 4 vCPUs (AMD EPYC 9755).", "relaxations with a learned potential, and not DFT (48 atoms): 2 s on one shared H100.", "relaxations with the learned potential PET-MAD, and not DFT (48 atoms): 88 s on 16 vCPUs (AMD EPYC).", "r²SCAN+rVV10 single point in our DFT code, 7 runs (108 atoms): 32 to 160 s each on 16 vCPUs (AMD EPYC, AMD EPYC 9755, Intel Xeon 6975P-C).", "r²SCAN+rVV10 relaxation in our DFT code, 8 runs (108 atoms): 72 to 382 s each on 16 vCPUs (AMD EPYC 9755, Intel Xeon 6975P-C).", "HSE06 single point in our DFT code (108 atoms): 18 s on one H200.", "HSE06 relaxation in our DFT code, 10 runs (108 atoms): 19 to 31 s each on one H100.", "HSE06 search for a lower electronic state in our DFT code, 6 runs (108 atoms): 41 to 182 s each on one H100.", "r²SCAN+rVV10 search for a lower electronic state in our DFT code, 6 runs (108 atoms): 355 to 2,199 s each on 16 vCPUs (AMD EPYC 9755, Intel Xeon 6975P-C).", "screened hybrid single point in our DFT code (108 atoms): 24 s on one H200.", "screened hybrid single point with a search for a lower electronic state in our DFT code, 5 runs (108 atoms): 40 to 130 s each on one H100.", "rev-vdW-DF2 single point in our DFT code (108 atoms): 30 s on 16 vCPUs (AMD EPYC).", "rev-vdW-DF2 relaxation with a search for a lower electronic state in our DFT code, 5 runs (108 atoms): 85 to 454 s each on 16 vCPUs (AMD EPYC 9755, Intel Xeon 6975P-C).", "r²SCAN+rVV10 spin–orbit single point in our DFT code (108 atoms): 14 s on one H200.", "r²SCAN+rVV10 spin–orbit single point with a search for a lower electronic state in our DFT code, 5 runs (108 atoms): 27 to 129 s each on one H100."]}